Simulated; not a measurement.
{"formula": "BaYCuSe3", "space_group": "Cmcm", "property": "point defect", "of": {"defect": "Mg on Y's site"}, "method": {"name": "r²SCAN+rVV10 supercell at one k-point, searched from several starting structures in PBEsol, corrected for its size, and set against HSE06's band edges", "program": "VASP 6.6.1, with our DFT code for the band edges and the permittivity, and pydefect 0.10.1 for the correction", "known_error": "Twenty-four acceptors' levels were 0.26 eV from measured ones on average, and mostly too deep; formation energies were 0.5 eV off for Schottky and Frenkel pairs, nearly all in halides, and a like calculation of neutral oxygen vacancies was 0.8 eV off."}, "notes": ["Charges from +1 to −1 were calculated, in a supercell of 60 atoms whose images lie 10.6 Å apart. There, at one mean-value k-point, away from Γ, VASP relaxed eight defect structures with PBEsol, and then, with r²SCAN+rVV10, the best at each charge that the defect held. A relaxation stops, often at its first step in the second functional, once it is predicted to gain under 4 meV more in the first or 8 meV in the second, and that gain is counted. One that runs out of steps may have up to 50 meV left. The size correction (after Kumagai and Oba) uses a static permittivity of 12.4 to 15.9 by axis.", "Only the nearest neighbours are listed, so longer bonds may be left out.", "The remaining notes are on the crystal's structure and ground state.", "r²SCAN+rVV10 puts Cu's and Ag's filled d levels too high, so such a compound's gap is typically 0.6 to 1.1 eV too narrow, and can close."], "values": {"host_band_gap_eV": 1.78, "stable_charges": [0, -1], "transition_levels": [{"charges": "0/-1", "above_valence_band_eV": 0.04, "below_conduction_band_eV": 1.74, "kind": "shallow acceptor"}], "formation_energy_with_fermi_level_at_valence_band_top_eV": {"0": 0.83, "-1": 0.87}, "formation_energy_with_fermi_level_in_mid_gap_eV": -0.02, "growth_for_these_energies": {"favours_the_defect": "most", "chemical_potentials_from_elements_at_0_K_eV": {"Mg": -2.86, "Y": -5.79}, "in_equilibrium_with": ["solid MgSe from the Materials Project", "solid BaCuSe₂ (structure by analogy)"]}}, "structure": {"cell": {"a": 4.148, "b": 13.908, "c": 10.591}, "sites": [["Ba", "4c", 0, 0.2538, 0.25], ["Y", "4a", 0, 0, 0], ["Cu", "4c", 0, 0.533, 0.25], ["Se", "4c", 0, 0.9321, 0.25], ["Se", "8f", 0, 0.3648, 0.5616]], "relaxed_in": "r²SCAN+rVV10", "starting_structure": "a calculated one from the Materials Project"}, "ground_state": {"method": "r²SCAN+rVV10", "program": "our DFT code", "energy_above_hull_meV_per_atom": 0, "magnetic_order": "none"}, "notes_on_the_results": {"notes": ["Aligned by the mean electrostatic potential, HSE06's valence-band top lies 0.50 eV below r²SCAN+rVV10's, and its conduction-band bottom 0.09 eV above r²SCAN+rVV10's, whose gap is 1.19 eV with the supercell's settings. Unless it is said below, a deep level stays put while those edges move, so its depth changes by that edge's shift.", "The level (0/−1) is shallow: no deeper state of its hole was found by a search that began in PBEsol, and a hydrogen-like model with a calculated band mass of 0.59 free-electron masses binds it by roughly 0.04 eV.", "At a charge of −1, it has 6 Se at 2.72 to 2.84 Å and 4 Cu at 3.46 Å, where Y had 6 Se at 2.81 to 2.87 Å and 4 Cu at 3.39 Å.", "With the Fermi level less than 0.91 eV below the conduction-band bottom its energy is below zero, so it would form until it had pushed the Fermi level back."]}, "run_times": {"this_property": ["Our DFT code, r²SCAN single point, 2 runs (12 atoms): 16 s (144 k-points) and 19 s (48 k-points) on 4 vCPUs (AMD EPYC).", "Our DFT code, r²SCAN single point with band energies, 2 runs (12 atoms, 48 k-points): 17 s (bands at 8 k-points) and 29 s (bands at 52 k-points) on 4 vCPUs (AMD EPYC).", "Our DFT code, HSE06 single point with band energies (12 atoms, 81 k-points, bands at 2 k-points): 4.0 min on 16 vCPUs (AMD EPYC).", "Our DFT code, r²SCAN single point with band energies (12 atoms, 96 k-points, bands at 4 k-points): 18 s on 4 vCPUs (AMD EPYC).", "Our DFT code, r²SCAN DFPT Γ-point phonons, permittivity and Born charges with their ground state (12 atoms, 96 k-points, further k-points of its own for the field's response): 79 s on 16 vCPUs (AMD EPYC).", "pydefect, finite-size charge corrections, 10 runs: 2 to 4 s each on 4 vCPUs (AMD EPYC), summing to 23 s.", "Its runs, timed or not, include those on the perfect crystal, and any on an element, but not those behind its hull of competing phases."]}}